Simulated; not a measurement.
{"formula": "Hf6NiAs2", "space_group": "P-62m", "property": "optical response and colour of a metal", "method": {"name": "r²SCAN", "program": "dft", "known_error": "In our tests on 21 metals, its reflectance near 633 nm missed the measured one by 4 percentage points in the median, but by 19 to 28 in copper, TiN and AuAl₂, and in an earlier test by 38 in VN."}, "notes": ["The spectrum is that of independent particles, without local fields or spin–orbit coupling. The free electrons' damping isn't calculated, but taken as 0.1 eV. The transitions between bands are smeared by 0.1 eV, and their lifetimes, which would smooth peaks and dips, are left out.", "A reflectance is a flat surface's at normal incidence, and the colour is that of its mirror reflection in daylight. They and ε are means over polarisations. The film is free-standing and has that mean ε, and the sunlight is AM1.5G. The sphere is far smaller than the wavelength, and a value for a range is a mean over photon energy.", "The lowest plasmon is taken as the first energy at which ε₁ rises through zero with an ε₂ under 2, or under 5 if that zero is sharp. The strongest peak of energy loss can lie far higher. Over 8 eV ε₁ often grazes zero, so the plasmon can be many eV wide, and another zero could have counted. Its energy hasn't been tested against measurement."], "values": {"unscreened_plasma_energy_of_free_electrons_eV": 3.44, "least_unscreened_plasma_energy_over_polarisations_eV": 1.78, "polarisation_of_plasmon_and_onset": "along c", "lowest_plasmon_eV": 18.71, "interband_onset_eV": null, "reflectance_percent": {"450 nm": 48, "550 nm": 49, "633 nm": 58, "650 nm": 58}, "permittivity_at_633_nm": {"ε1": -1.6, "ε2": 24}, "interband_ε2": {"0.5 eV": 40, "0.75 eV": 29, "1 eV": 26, "1.25 eV": 25, "1.5 eV": 28, "2 eV": 22, "3 eV": 14, "5 eV": 12}, "plasmonic_quality_−ε1/ε2_at_633_nm": 0.07, "colour_CIELAB": {"L*": 77, "a*": 4, "b*": 3, "C*": 5}, "sunlight_absorbed_by_an_opaque_piece_percent": 45, "daylight_through_a_10_nm_film_percent": 25, "width_of_hyperbolic_range_eV": 0.0, "absorption_of_a_small_sphere_in_water_um2_per_um3": {"400 to 700 nm": 14, "700 to 1350 nm": 4.3}, "mean_interband_ε2_from_800_to_2500_nm": 27}, "structure": {"cell": {"a": 7.406, "c": 3.545}, "sites": [["Hf", "3f", 0.4087, 0, 0], ["Hf", "3g", 0.7526, 0, 0.5], ["Ni", "1a", 0, 0, 0], ["As", "2d", "1/3", "2/3", 0.5]], "relaxed_in": "r²SCAN", "starting_structure": "a calculated one from the Alexandria database"}, "ground_state": {"method": "r²SCAN", "program": "dft", "energy_above_hull_meV_per_atom": 0, "magnetic_order": "none"}, "notes_on_the_results": {"notes": ["The free electrons' plasma energy is 3.44 eV (1.8 across c and 5.4 along c). The plasmon is given for light polarised along c, where the crystal conducts best. That polarisation's ε₁ first rises through zero at 1.14 eV, but with an ε₂ of 20 that is too damped to count as a plasmon. The lowest zero that is sharp, or has little loss, is the plasmon at 18.71 eV.", "Up to 8 eV, the mean ε₂ of the transitions between bands has a local peak of 30 at 1.6 eV. For light polarised along c, the ε₂ of the transitions between bands is already over 1 at 0.3 eV, the lowest energy that is looked at, so no onset is given. A clear window, in which it stays under 1 just above the plasmon, is looked for only where the plasmon lies under 5 eV.", "At 633 nm, by axis, ε is 1.6 + 23i across c and −8.0 + 27i along c. Depending on the polarisation, it reflects 54% across c and 64% along c, a contrast of 10 points.", "The absorption of a small sphere of it in water has no strong, clear peak between 0.5 and 5 eV, but rises to 41 μm² per μm³ by 5 eV. The sphere's plasmon needs ε₁ near −3.5 and a small ε₂.", "From 1.82 eV to 3.16 eV, ε₁ is negative for one polarisation and positive for another, and that is the widest of several such stretches. But to count as hyperbolic it has to be larger in size than ε₂ in both, and no such range is 0.05 eV wide. Within that stretch it comes nearest at 2.40 eV, where ε is 6.9 + 18i across c and −4.0 + 16i along c."]}, "run_times": {"this_property": ["r²SCAN single point with independent-particle optics (9 atoms, 432 k-points, 189 bands, k·p interpolation between the k-points): 3.6 min on 4 vCPUs (AMD EPYC)."]}}